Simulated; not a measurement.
{"property": "binding of a point defect to a dislocation", "host": "CdTe", "host_structure": "zinc-blende", "dislocation": "Frank partial of interstitial type", "burgers_vector": "1/3⟨111⟩, 3.79 Å long", "line": "⟨110⟩", "fault_plane": "{111}", "core": "Cd core", "form": "a bonding that the learned potential proposed", "defect": "Al in place of Cd", "series": ["Substitutes for Cd, and its vacancy, at the Frank partial of interstitial type (Cd core) in CdTe, by defect", "Al in place of Cd at the dislocations of CdTe, by dislocation"], "definition": "The defect's energy in the perfect crystal less that at its best place found at the core, each over the same cell without it, so that a positive value means attraction. The defect is defined by the atoms added and removed, and may take any shape. The main value has the Fermi level 65% of the way up each method's own gap, which is about as near to the middle as the clean cores stay neutral in HSE06, and on each side the charge that HSE06 makes stable there, among those found. The cores' own bands keep their filling.", "cell": "A periodic cell of 624 atoms, 18.5 Å long along the line, has two straight dislocations of opposite sign, joined by a ribbon of extrinsic stacking fault. Each lies 24 Å from the nearest other, and the cell was strained to cancel its mean stress, except along the line. The two cores are chemically unlike, and can carry opposite charges, which shifts each one's electrostatic potential. One dislocation takes the defect.", "method": "Plane-wave PAW DFT in our DFT code, at 0 K, with no vibrations or spin–orbit coupling. Every run has a cutoff of 330 eV (the middle of its fade, and below the program's default for many elements), with our DFT code's larger frozen core for Cd and Te, and Gaussian smearing of 0.01 eV. r²SCAN relaxed the structures, at its own lattice. The values in HSE06 and a dielectric-dependent r²SCAN hybrid (13.3% exact exchange, which is 1/ε∞ in r²SCAN) are single points on those. Each supercell's energy follows our DFT code's search for lower electronic states, magnetic ones included. The reference is a perfect supercell of 576 atoms with the same length along the line. Forces are under 0.02 eV/Å, at the k-point (¼, ¼, ¼). Charged cells have Kumagai and Oba's correction, with r²SCAN's static permittivity (a mean of 10.7), and the two cells are aligned by the potential at the atoms farthest from the cores. A charge counts only where our own test finds its carriers bound to the defect, and not spread through the cell or along a core. A carrier that only a hybrid's own relaxation would trap is missed.", "search": "At the core the learned potential PET-MAD made 64 relaxations, from unlike sites and from random leaps. At each charge of the main search another learned potential relaxed 44 starts. DFT relaxed 21 structures: the lowest of those and some sites picked for their strain or bonding, and at other charges its own lowest and some with a bond opened. The perfect crystal was searched likewise, with 3 in DFT.", "known_errors": "This kind of calculation missed its small check against measurements. In Si, r²SCAN binds neutral O 44% and neutral B 90% more strongly than measured, and neutral Au 53% more weakly, though measurements average over sites. A weaker check of sites, mostly against images of nitride alloys, passed with 9 of 10: in eight cases in GaN, AlN and diamond (four from one experiment) r²SCAN puts the solute on the observed side of the core, as its size alone would, and in GaN it picks the dislocation that gathers more Al, but not the one that gathers more Mg. Binding energies in other hosts, and the charge levels, are unchecked. In 15 repeats, a cell with 1.8 times the atoms changed r²SCAN's binding by 0.025 eV (3%) on average, and by up to 0.08 eV (20%) for a charged dopant in GaAs. In 5, a longer line changed it by 0.016 eV (1%) on average. In 29 random cases, two searches from different seeds, one twice as wide and neither with exchanges of atoms, gave main values within 0.05 eV in 25. For a vacancy and an interstitial in SiC they differed by 0.6 and 0.7 eV (19 and 66%). In 6 cases the energy at some charge differed by over 0.1 eV, so the other charges and the levels are less sure. On 67 bindings in 14 semiconductors, r²SCAN in VASP differed by 0.024 eV (2%) on average, and at most by 0.18 eV (43%), for Cu in InP. That leaves out five in which VASP ended in another spin state, and those in which it gave no value. In 58 tests of r²SCAN, PBEsol and RPBE on small cells, these settings gave forces within 0.5% of those at 600 eV with the default cores.", "doubts": ["A charged defect's binding here includes the electrostatic potential of a charged line, which depends on the distance to the other core, and in a real crystal on its screening."], "charge": {"at_the_core": 1, "in_the_perfect_crystal": 1}, "binding_energy_eV": {"r²SCAN": 0.54, "HSE06": 0.56, "dielectric-dependent r²SCAN hybrid": 0.56}, "agreement": "All find attraction. They span 0.02 eV, or 4% of their mean size.", "by_charge": {"+3": {"r²SCAN at the core": "4 Te at 2.61–2.64 Å, 0.0 μB, but not stable while the clean core is neutral, so the core itself may hold these carriers", "r²SCAN in the perfect crystal": "not calculated"}, "+2": {"r²SCAN at the core": "4 Te at 2.61–2.63 Å, 1.0 μB, but not stable while the clean core is neutral, so the core itself may hold these carriers", "r²SCAN in the perfect crystal": "not calculated"}, "+1": {"r²SCAN at the core": "4 Te at 2.60–2.64 Å, 0.0 μB", "r²SCAN in the perfect crystal": "4 Te at 2.66–2.67 Å, 0.0 μB", "binding_eV": {"r²SCAN": 0.54, "HSE06": 0.56}}, "0": {"r²SCAN at the core": "leaves electrons in a band", "r²SCAN in the perfect crystal": "leaves electrons in a band"}, "−1": {"r²SCAN at the core": "leaves electrons in a band", "r²SCAN in the perfect crystal": "leaves electrons in a band"}}, "charge_levels": {"about": "Transitions between the charges that count, in eV above the perfect crystal's valence edge, so with no shallow, hydrogen-like ones. HSE06 has only the charges that r²SCAN makes stable in or near its gap, at the core or in the crystal. The core's are given only within the window in which the clean core stays neutral, as judged by the clean array's bands and by opening or forming a bond to trap two carriers, with like trials of one.", "r²SCAN": {"crystal's_gap": 1.17, "in_the_perfect_crystal": "none found", "window": [0.67, 1.15], "at_the_core": "none found", "binding_eV_with_the_Fermi_level_at_the_window's_ends": [0.54, 0.54]}, "HSE06": {"crystal's_gap": 1.52, "in_the_perfect_crystal": "none found", "window": [0.93, 1.49], "at_the_core": "none found", "binding_eV_with_the_Fermi_level_at_the_window's_ends": [0.56, 0.56]}}, "by_place": {"about": "r²SCAN's binding at each unlike place that it relaxed, with the charge +1 there and in the perfect crystal.", "columns": ["x from the core's middle (Å)", "y", "the clean site's volume (% over the crystal's)", "nearest atoms", "binding (eV)"], "rows": [[3.8, -2.1, -6.7, "4 Te at 2.60–2.64 Å", 0.54], [3.8, -2.1, -6.7, "4 Te at 2.61–2.64 Å", 0.54], [5.0, 1.5, -5.1, "4 Te at 2.61–2.64 Å", 0.48], [-11.4, -11.7, 0.2, "4 Te at 2.66–2.67 Å", -0.01, "between the dislocations"], [0.1, -1.3, -5.1, "1 Cd + 3 Te at 2.61–2.77 Å", -0.13], [5.1, 1.5, -5.1, "4 Te at 2.60–2.64 Å", -0.16], [-1.9, -4.8, 5.4, "4 Te at 2.67–2.70 Å", -0.21], [5.1, 1.5, -5.1, "4 Te at 2.59–2.64 Å", -0.3]]}, "structures_in_r²SCAN": {"about": "Of the main states. Atoms are given in Å from the guest, with z along the line, and at the core y normal to {111}. The crystal's nearest neighbours are 2.84 Å apart. A Löwdin charge depends on its basis, and suits only a comparison of the two places.", "clean_core": {"period_ang": 4.64, "in_9.27_ang_of_line": {"rings_of_3_4_5_or_7_atoms": {"5": 2, "7": 4}, "atoms_without_their_four_usual_neighbours": {"Cd bonded to 1 Cd and 2 Te": 4}}, "shortest_and_longest_bonds_ang": {"Cd–Te": [2.79, 2.97], "Cd–Cd": [2.66, 2.66]}, "least_and_greatest_bond_angle_deg": [76, 154]}, "at_the_core": {"ang_from_the_core's_middle": 4.4, "side": "the extra half-plane's (compressed)", "clean_site's_Voronoi_volume_percent_over_the_crystal's": -6.7, "clean_site's_neighbours": {"Te": 4}, "electron's_potential_energy_at_the_clean_site_over_the_far_atoms'_eV": 0.3, "nearest_atoms": "4 Te at 2.60–2.64 Å", "ang_off_its_site": 0.08, "host_atoms_that_moved_over_0.3_bonds": 0, "Lowdin_charge_e": 0.22, "moment_added_to_the_cell_muB": 0.0, "charge_correction_eV": 0.06, "atoms": ["Al 0.00 0.00 0.00", "Te -0.11 2.60 0.13", "Te -1.36 -0.70 2.13", "Te -1.30 -0.70 -2.18", "Te 2.46 -0.96 0.05", "Cd -3.46 1.41 1.89", "Cd 1.15 3.57 -2.22", "Cd -1.55 -3.52 -2.16", "Cd -2.78 3.30 -0.99", "Cd 3.85 -0.08 -2.28", "Cd 1.19 3.56 2.50", "Cd -3.39 1.34 -2.68", "Cd 2.44 -3.83 0.11", "Cd -1.56 -3.52 2.42", "Cd 3.88 -0.08 2.38", "Te -0.27 -4.55 0.13", "Cd 0.02 -0.07 4.58", "Cd 0.03 -0.04 -4.68"]}, "in_the_perfect_crystal": {"nearest_atoms": "4 Te at 2.66–2.67 Å", "ang_off_its_site": 0.0, "host_atoms_that_moved_over_0.3_bonds": 0, "Lowdin_charge_e": 0.26, "moment_added_to_the_cell_muB": 0.0, "charge_correction_eV": 0.06, "atoms": ["Al 0.00 0.00 0.00", "Te -2.51 -0.89 0.00", "Te 0.00 2.66 0.00", "Te 1.25 -0.89 -2.18", "Te 1.25 -0.89 2.18", "Cd 4.02 0.03 -2.28", "Cd -1.35 3.75 -2.34", "Cd -3.98 0.02 -2.34", "Cd 1.32 -3.79 2.28", "Cd 1.32 -3.80 -2.28", "Cd 4.02 0.03 2.28", "Cd -2.63 -3.80 0.00", "Cd -1.35 3.75 2.34", "Cd -3.98 0.02 2.34", "Cd 2.70 3.75 0.00", "Cd -0.03 0.02 -4.63", "Cd -0.03 0.02 4.63"]}}, "run_times": ["r²SCAN relaxation of the host alone in the dipole's cell, with a search for lower electronic states, in our DFT code (624 atoms): 90 s on one H100.", "a search of a defect's sites and shapes, with the learned potential PET-MAD, 2 runs (576 to 624 atoms): 157 to 257 s each on 16 vCPUs (AMD EPYC).", "r²SCAN relaxation of the defect in the dipole's cell, with a search for lower electronic states, in our DFT code, 21 runs (624 atoms): 85 to 391 s each on one H100.", "relaxations with a learned potential, and not DFT, 8 runs (576 to 624 atoms): 4 to 18 s each on one shared H100.", "r²SCAN relaxation of the host after the guest has left, in the dipole's cell, with a search for lower electronic states, in our DFT code, 3 runs (624 atoms): 120 to 162 s each on one H100.", "HSE06 single point of the defect in the dipole's cell, with a search for lower electronic states, in our DFT code, 3 runs (624 atoms): 201 to 213 s each on one H100.", "HSE06 single point of the host alone in the dipole's cell, with a search for lower electronic states, in our DFT code (624 atoms): 216 s on one H100.", "r²SCAN relaxation of carriers that the clean core traps, in the dipole's cell, with a search for lower electronic states, in our DFT code, 7 runs (624 atoms): 167 to 563 s each on one H100.", "HSE06 single point of carriers that the clean core traps, in the dipole's cell, with a search for lower electronic states, in our DFT code, 2 runs (624 atoms): 215 to 216 s each on one H100.", "dielectric-dependent r²SCAN hybrid single point of the defect in the dipole's cell, with a search for lower electronic states, in our DFT code (624 atoms): 302 s on one H100.", "dielectric-dependent r²SCAN hybrid single point of the host alone in the dipole's cell, with a search for lower electronic states, in our DFT code (624 atoms): 301 s on one H100.", "r²SCAN relaxation of the host alone in the perfect supercell, with a search for lower electronic states, in our DFT code (576 atoms): 61 s on one H100.", "r²SCAN relaxation of the defect in the perfect supercell, with a search for lower electronic states, in our DFT code, 3 runs (576 atoms): 71 to 90 s each on one H100.", "HSE06 single point of the defect in the perfect supercell, with a search for lower electronic states, in our DFT code (576 atoms): 157 s on one H100.", "HSE06 single point of the host alone in the perfect supercell, with a search for lower electronic states, in our DFT code (576 atoms): 135 s on one H200.", "dielectric-dependent r²SCAN hybrid single point of the defect in the perfect supercell, with a search for lower electronic states, in our DFT code (576 atoms): 229 s on one H100.", "dielectric-dependent r²SCAN hybrid single point of the host alone in the perfect supercell, with a search for lower electronic states, in our DFT code (576 atoms): 201 s on one H200."]}